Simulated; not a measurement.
{"formula": "NaMgGa(SO4)3", "space_group": "R3c", "property": "refractive index and optical absorption", "method": {"name": "r²SCAN by independent particles, moved to HSE06's gap, without excitons, local fields, phonons or spin–orbit coupling", "program": "dft", "known_error": "In our tests on 54 crystals with direct gaps over 1.2 eV, it missed the refractive index measured below the gap by 3% on average, while Abbe numbers were about a quarter too high, and absorption near the edge was often only half the measured."}, "notes": ["The remaining notes are on the crystal's structure and ground state.", "The gap in r²SCAN is typically 20 to 30% too narrow, by our tests."], "values": {"refractive_index_at_long_wavelengths": 1.57, "electronic_permittivity": 2.45, "refractive_index_at_589_nm": 1.58, "refractive_index_at_589_nm_by_polarisation": {"across c": 1.57, "along c": 1.58}, "birefringence_at_long_wavelengths": 0.011, "birefringence_at_589_nm": 0.01, "abbe_number": 79, "onset_of_direct_absorption_at_1_per_μm_eV": 6.48, "onset_above_band_gap_eV": 0.63, "onset_of_direct_absorption_at_10_per_μm_eV": 8.25, "direct_absorption_at_589_nm_per_μm": 0, "efficiency_of_an_ideal_solar_cell_0.5_μm_thick_by_direct_absorption_percent": 0.0}, "structure": {"cell": {"a": 8.488, "c": 21.63}, "sites": [["Na", "6a", 0, 0, 0.0008], ["Mg", "6a", 0, 0, 0.1436], ["Ga", "6a", 0, 0, 0.3511], ["S", "18b", 0.0447, 0.3698, 0.4148], ["O", "18b", 0.0053, 0.199, 0.6932], ["O", "18b", 0.0325, 0.1882, 0.4131], ["O", "18b", 0.1487, 0.4565, 0.4723], ["O", "18b", 0.1499, 0.4719, 0.7515]], "relaxed_in": "r²SCAN", "starting_structure": "a calculated one from the Materials Project"}, "ground_state": {"method": "r²SCAN", "program": "dft", "energy_above_hull_meV_per_atom": 2, "magnetic_order": "none"}, "notes_on_the_results": {"notes": ["Every transition is moved up by 1.26 eV, which makes the least direct gap 5.86 eV, as in HSE06. That is also its band gap.", "The transition across r²SCAN's least direct gap, at Γ, is forbidden or nearly so: its Kane energy 2|p|²/m is under 0.01 eV. The first transition at that point whose mean Kane energy is 1 eV or more lies 2.12 eV higher.", "Direct absorption that is under 1 per μm, but can still matter in a thick piece, begins at the least direct gap of 5.86 eV.", "Some polarisation reaches 1 per μm at 6.39 eV, and at 6.90 eV all of them do, a spread of 0.51 eV. By axis, it is first reached at 6.39 eV across c and 6.90 eV along c.", "Up to 13 eV, the mean ε₂, smoothed by 0.1 eV, has a peak of 3.7 at 12.2 eV.", "The onsets share the error of HSE06's gap. In our tests on crystals other than halides to which it gave 4 to 6 eV, HSE06 missed 14 measured band gaps by 0.4 eV on average, nearly always too narrow, and 28 edges of absorption by as much, either way."]}, "run_times": {"this_property": ["HSE06 single point with band energies (36 atoms, 16 k-points, bands at 2 k-points): 56 s on 16 vCPUs (Intel Xeon).", "r²SCAN single point with independent-particle optics (36 atoms, 50 k-points, 222 bands, k·p interpolation between the k-points): 2.6 min on 4 vCPUs (Intel Xeon).", "r²SCAN single point with independent-particle optics (36 atoms, 50 k-points, 1 k-point for the optics, 65 empty bands): 63 s on 4 vCPUs (Intel Xeon).", "Together these used 30 vCPU-minutes."]}}